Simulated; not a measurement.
{"formula": "CuFeRh4S8", "space_group": "F-43m", "property": "Bader charges", "method": {"name": "r²SCAN, with Bader's analysis of the density", "program": "our DFT code", "known_error": "In our tests on over 100 crystals, our DFT code's and VASP's mean charges of an element differed by 0.01 e in the median, and by about 0.3 e at most, in perchlorates, where our DFT code's match a calculation with all the electrons."}, "notes": ["Sites are numbered by element in the order of the structure's list, and are given only where an element's atoms differ by 0.05 e or more.", "A Bader charge is not an oxidation state: in a salt it's usually smaller, and in an alloy it also counts how the atoms share the space.", "Our own script averages the atoms' charges, and gives any maximum of the density on a bond between two like atoms of a non-metal or metalloid to those atoms.", "The remaining notes are on the crystal's structure and ground state.", "r²SCAN's large moments can open a gap in a chalcogenide or pnictide of Fe, Co or Ni that is really a metal, as FeSe is, though a real gap may also be over twice as wide.", "r²SCAN can choose the wrong magnetic order, or give one to a crystal that really has none."], "structure": {"cell": {"a": 9.854}, "sites": [["Cu", "4a", 0, 0, 0], ["Fe", "4c", 0.25, 0.25, 0.25], ["Rh", "16e", 0.6265, 0.6265, 0.6265], ["S", "16e", 0.3837, 0.3837, 0.3837], ["S", "16e", 0.8648, 0.8648, 0.8648]], "relaxed_in": "r²SCAN", "starting_structure": "a calculated one from the Materials Project"}, "values": {"mean_charges_e": {"Cu": 0.58, "Fe": 1.15, "Rh": 0.63, "S": -0.53}, "charges_of_unlike_sites_e": {"S1": -0.6, "S2": -0.46}, "mean_basin_volumes_Å3": {"Cu": 14.4, "Fe": 12.9, "Rh": 13.7, "S": 19.6}}, "ground_state": {"method": "r²SCAN", "program": "our DFT code", "energy_above_hull_meV_per_atom": 0, "magnetic_order": "antiferromagnetic"}, "run_times": {"this_property": ["Our DFT code, r²SCAN single point with Bader charges (28 atoms, 108 k-points, spin-polarised): 58 s on 16 vCPUs (AMD EPYC)."]}}